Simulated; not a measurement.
{"formula": "Cs3Ag2PdBr9", "space_group": "P-3m1", "property": "plasma frequency and Fermi velocity", "method": {"name": "r²SCAN+rVV10", "program": "The DFT code and BoltzTraP2 26.3.1", "known_error": "In our tests on 28 metals, its plasma frequencies missed the measured ones by 13% in the median and were mostly too high, most of all in the magnets Fe and FeSn, at 1.7 and 2.6 times the measured."}, "notes": ["BoltzTraP2 interpolated the bands from 131 irreducible k-points. The sums over the Fermi surface are at 300 K, without spin–orbit coupling. The plasma frequency is Drude's, unscreened. All electrons are taken to have one mean free path λ, which isn't calculated. Correlations that make electrons heavier are left out."], "caution": "The crystal's structure or ground state is in some doubt; see the notes after the results.", "structure": {"cell": {"a": 7.558, "c": 9.212}, "sites": [["Cs", "1a", 0, 0, 0], ["Cs", "2d", "1/3", "2/3", 0.3276], ["Ag", "2d", "1/3", "2/3", 0.8289], ["Pd", "1b", 0, 0, 0.5], ["Br", "3e", 0.5, 0, 0], ["Br", "6i", 0.1604, 0.8396, 0.6594]], "relaxed_in": "r²SCAN+rVV10", "starting_structure": "a calculated one from the Alexandria database"}, "values": {"plasma_frequency_eV": 1.73, "rms_fermi_velocity_1e5_m_per_s": 3.7, "resistivity_times_mean_free_path_1e-16_ohm_m2": 63.2, "lowest_plasma_frequency_eV": 1.72, "highest_plasma_frequency_eV": 1.75, "resistivity_times_mean_free_path_along_best_axis_1e-16_ohm_m2": 60.2, "resistivity_times_mean_free_path_along_worst_axis_1e-16_ohm_m2": 64.8}, "ground_state": {"method": "r²SCAN+rVV10", "program": "dft", "energy_above_hull_meV_per_atom": 9, "magnetic_order": "none"}, "notes_on_the_results": {"notes": ["The plasma frequency is 1.72 eV in the ab plane and 1.75 along c, with a root mean square of 1.73. On their own k-mesh, these sums have 0.25 states per eV and atom at the Fermi level.", "The resistivity times λ is 64.8 × 10⁻¹⁶ Ω m² in the ab plane and 60.2 along c, with a harmonic mean of 63.2.", "The remaining notes are on the crystal's structure and ground state.", "In our runs, under 1% of the halogen-rich crystals that began from a measured structure were metals without moments. So the real crystal may distort, split its valences or take moments, and have a gap, though HSE06 seldom opened one in such a metal's own structure."]}, "run_times": {"this_property": ["r²SCAN+rVV10 single point with band energies, 5 runs (15 atoms, 135 k-points): from 16 s (bands at 24 k-points) to 50 s (bands at 320 k-points) on 16 vCPUs (Intel Xeon), summing to 2.8 min.", "BoltzTraP2, band interpolation and Boltzmann transport, 3 runs (15 atoms, 4 bands): from 2 s (24 irreducible k-points) to 2 s (131 irreducible k-points) on 4 vCPUs (AMD EPYC), summing to 6 s.", "Together these used 45 vCPU-minutes."]}}